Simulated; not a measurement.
{"formula": "SnNbMoO6", "space_group": "P4_2nm", "property": "phonon spectrum", "method": {"name": "harmonic phonons by finite displacements in r²SCAN+U", "program": "The DFT code for the forces and phonopy 4.13 for the interpolation, with our own scripts for the force constants and sums", "known_error": "In our tests of r²SCAN on magnetic insulators, mostly with a U, the highest optical frequency at Γ, without any longitudinal shift, was typically 1% from the measured one and at worst 35% (17 crystals), and the entropy, which lacks the spins' part, up to 22% too low (4)."}, "notes": ["The force constants are from frozen waves at 6 distinct wavevectors, on a superlattice that is at least 9 Å across.", "The LO–TO splitting is from Born charges and ε∞ found by perturbation theory with PBEsol+U, on the crystal as relaxed in PBEsol+U, with a U of 4.38 eV on Mo, so the longitudinal modes and the highest frequency are less sure than the rest.", "On a superlattice under 10 Å across the displacements may be off by 5% or more, since it has few of the long waves on which they rest.", "The sums over the modes are given whether or not the crystal survives to each temperature, and leave out anharmonicity, thermal expansion and the spins' part.", "An instability between the calculated wavevectors could be missed, as could a weak one to a uniform strain.", "The Debye temperature is that of a Debye spectrum with the same mean frequency, and can lie far from the usual one, which rests on the sound waves.", "The dispersion's lines are in the reciprocal axes of the conventional cell, and run from Γ up to the wave that doubles the primitive cell. A point with * is interpolated, which is least sure for the lowest branches, and can make a real mode imaginary. At ζ = 0 the longitudinal modes have their shift for that direction. On a superlattice under 10 Å across, a low mode with * can be off by half or more, as one was in our test of HfVGe.", "The values leave out spin–orbit coupling.", "The remaining notes are on the crystal's structure and ground state.", "The gap in r²SCAN+U may be too narrow, but a U on Mo or W can also open a gap in a crystal that is really a metal.", "r²SCAN+U can choose the wrong magnetic order, or give one to a crystal that really has none."], "structure": {"cell": {"a": 4.781, "c": 9.5}, "sites": [["Sn", "2a", 0, 0, 0], ["Nb", "2a", 0, 0, 0.3359], ["Mo", "2a", 0, 0, 0.6672], ["O", "4c", 0.1876, 0.1876, 0.1716], ["O", "4c", 0.196, 0.196, 0.4889], ["O", "4c", 0.202, 0.202, 0.8376]], "relaxed_in": "r²SCAN+U (U = 2.7 eV on Mo)", "starting_structure": "a calculated one from the Alexandria database"}, "values": {"has_imaginary_modes": false, "highest_frequency_cm-1": 786, "optical_frequencies_at_gamma_cm-1": [87, 87, 128, 140, 140, 158, 214, 214, 219, 226, 234, 234, 249, 249, 252, 261, 275, 279, 279, 291, 291, 298, 298, 299, 301, 375, 383, 385, 422, 422, 441, 441, 461, 474, 474, 500, 500, 500, 517, 517, 544, 544, 598, 611, 618, 618, 645, 677, 702, 767, 786], "frequencies_at_zone_boundary_cm-1": {"Z": [54, 54, 68, 68, 140, 140, 140, 140, 161, 161, 196, 196, 213, 213, 244, 244, 270, 270, 273, 273, 277, 277, 288, 288, 296, 296, 314, 314, 381, 381, 425, 425, 430, 430, 476, 476, 479, 479, 502, 502, 517, 517, 544, 544, 604, 604, 618, 618, 649, 649, 706, 706, 777, 777], "M": [76, 76, 91, 91, 118, 118, 130, 130, 187, 187, 207, 207, 231, 231, 235, 235, 266, 266, 269, 269, 281, 281, 300, 300, 301, 301, 317, 317, 368, 368, 426, 426, 439, 439, 450, 450, 477, 477, 484, 484, 510, 510, 517, 517, 518, 518, 622, 622, 680, 680, 716, 716, 767, 767], "A": [81, 81, 93, 93, 114, 114, 170, 172, 195, 199, 207, 207, 215, 215, 225, 225, 229, 237, 256, 269, 269, 273, 296, 305, 310, 317, 344, 344, 371, 371, 412, 433, 433, 439, 446, 446, 484, 485, 485, 488, 498, 508, 508, 519, 519, 526, 622, 622, 675, 682, 718, 718, 763, 768], "X": [108, 108, 134, 134, 147, 147, 156, 156, 163, 163, 166, 166, 207, 207, 235, 235, 259, 259, 264, 264, 290, 290, 302, 302, 312, 312, 328, 328, 366, 366, 416, 416, 429, 429, 454, 454, 490, 490, 502, 502, 520, 520, 556, 556, 603, 603, 622, 622, 639, 639, 715, 715, 775, 775], "R": [115, 115, 127, 127, 144, 144, 160, 160, 170, 170, 179, 179, 223, 223, 229, 229, 248, 248, 260, 260, 275, 275, 278, 278, 330, 330, 342, 342, 356, 356, 418, 418, 425, 425, 462, 462, 493, 493, 501, 501, 519, 519, 556, 556, 604, 604, 622, 622, 634, 634, 724, 724, 768, 768]}, "dispersion_cm-1": {"(ζ, 0, 0)": {"ζ = 0": [0, 0, 0, 87, 88, 128, 140, 141, 158, 214, 217, 219, 226, 234, 237, 249, 252, 259, 261, 275, 279, 289, 291, 293, 298, 299, 301, 347, 375, 383, 385, 422, 422, 441, 448, 461, 474, 490, 500, 500, 501, 517, 544, 544, 582, 598, 611, 618, 645, 677, 702, 737, 767, 786], "ζ = 1/4*": [62, 95, 101, 106, 110, 131, 148, 149, 155, 187, 189, 200, 203, 230, 238, 245, 257, 273, 276, 280, 281, 281, 287, 293, 297, 304, 315, 353, 363, 379, 394, 422, 422, 442, 454, 455, 488, 495, 501, 501, 508, 513, 537, 552, 586, 601, 613, 619, 657, 663, 691, 739, 767, 783], "ζ = 1/2": [108, 108, 134, 134, 147, 147, 156, 156, 163, 163, 166, 166, 207, 207, 235, 235, 259, 259, 264, 264, 290, 290, 302, 302, 312, 312, 328, 328, 366, 366, 416, 416, 429, 429, 454, 454, 490, 490, 502, 502, 520, 520, 556, 556, 603, 603, 622, 622, 639, 639, 715, 715, 775, 775]}, "(ζ, ζ, 0)": {"ζ = 0": [0, 0, 0, 87, 88, 128, 140, 141, 158, 214, 217, 219, 226, 234, 237, 249, 252, 259, 261, 275, 279, 289, 291, 293, 298, 299, 301, 347, 375, 383, 385, 422, 422, 441, 448, 461, 474, 490, 500, 500, 501, 517, 544, 544, 582, 598, 611, 618, 645, 677, 702, 737, 767, 786], "ζ = 1/4*": [64, 81, 90, 128, 134, 137, 147, 154, 172, 176, 178, 199, 214, 216, 240, 250, 264, 266, 267, 267, 276, 278, 292, 295, 310, 311, 316, 351, 354, 377, 405, 419, 432, 443, 447, 457, 480, 488, 491, 505, 509, 518, 520, 543, 573, 594, 615, 618, 639, 685, 694, 738, 769, 779], "ζ = 1/2": [76, 76, 91, 91, 118, 118, 130, 130, 187, 187, 207, 207, 231, 231, 235, 235, 266, 266, 269, 269, 281, 281, 300, 300, 301, 301, 317, 317, 368, 368, 426, 426, 439, 439, 450, 450, 477, 477, 484, 484, 510, 510, 517, 517, 518, 518, 622, 622, 680, 680, 716, 716, 767, 767]}, "(0, 0, ζ)": {"ζ = 0": [0, 0, 0, 87, 87, 128, 140, 140, 158, 214, 214, 219, 226, 234, 234, 249, 249, 252, 261, 277, 279, 279, 291, 291, 298, 298, 301, 305, 375, 385, 422, 422, 441, 441, 461, 474, 474, 498, 500, 500, 517, 517, 540, 544, 598, 611, 618, 618, 644, 645, 699, 702, 768, 786], "ζ = 1/4*": [31, 31, 73, 81, 81, 137, 140, 140, 171, 191, 203, 203, 208, 241, 241, 252, 252, 256, 256, 279, 279, 289, 289, 294, 294, 297, 297, 315, 377, 384, 423, 423, 437, 437, 466, 475, 475, 492, 501, 501, 517, 517, 542, 544, 600, 609, 618, 618, 647, 647, 701, 704, 771, 784], "ζ = 1/2": [54, 54, 68, 68, 140, 140, 140, 140, 161, 161, 196, 196, 213, 213, 244, 244, 270, 270, 273, 273, 277, 277, 288, 288, 296, 296, 314, 314, 381, 381, 425, 425, 430, 430, 476, 476, 479, 479, 502, 502, 517, 517, 544, 544, 604, 604, 618, 618, 649, 649, 706, 706, 777, 777]}}, "density_of_states": {"bin_width_cm-1": 40, "percent_of_modes": [0, 1, 5, 8, 8, 6, 11, 10, 5, 3, 7, 4, 11, 4, 2, 5, 3, 2, 2, 4]}, "mean_frequency_cm-1": 374, "mean_frequency_by_element_cm-1": {"Sn": 207, "Nb": 237, "Mo": 227, "O": 449}, "debye_temperature_of_the_mean_frequency_K": 717, "widest_gap_cm-1": 21, "branch_groups": [{"branches": 52, "range_cm-1": [0, 742], "kinetic_energy_percent": {"O": 65, "Mo": 12, "Nb": 12, "Sn": 12}}, {"branches": 2, "range_cm-1": [763, 786], "kinetic_energy_percent": {"O": 98}}], "zero_point_energy_meV_per_atom": 69.5, "vibrational_free_energy_meV_per_atom": {"50 K": 69, "100 K": 68, "200 K": 61, "298 K": 46, "600 K": -34, "1000 K": -196}, "vibrational_entropy_J_per_K_mol_atoms": {"50 K": 0.8, "100 K": 3.7, "200 K": 11.0, "298 K": 17.7, "600 K": 32.5, "1000 K": 44.6}, "isochoric_heat_capacity_J_per_K_mol_atoms": {"50 K": 2.0, "100 K": 6.9, "200 K": 14.6, "298 K": 18.7, "600 K": 23.0, "1000 K": 24.2}, "isochoric_specific_heat_at_298_K_J_per_g_K": 0.418, "mean_on_site_force_constant_N_per_m": {"Sn": 400, "Nb": 401, "Mo": 356, "O": 218}, "rms_displacement_along_one_axis_at_298_K_Å": {"Sn": 0.058, "Nb": 0.059, "Mo": 0.055, "O": 0.075}, "rms_displacement_along_one_axis_at_0_K_Å": {"Sn": 0.03, "Nb": 0.032, "Mo": 0.031, "O": 0.054}, "rms_displacement_by_axis_at_298_K_Å": {"Sn": {"c": 0.052, "perpendicular to c": 0.061}, "Nb": {"c": 0.053, "perpendicular to c": 0.062}, "Mo": {"c": 0.051, "perpendicular to c": 0.056}, "O": {"c": 0.067, "perpendicular to c": 0.078}}}, "ground_state": {"method": "r²SCAN+U", "program": "dft", "energy_above_hull_meV_per_atom": 16, "magnetic_order": "antiferromagnetic"}, "notes_on_the_results": {"notes": ["The optical frequencies at Γ are without the shift of the longitudinal modes, which takes none above the highest.", "The zone's boundary is listed only where a wave doubles the cell. The softest mode there has 34% of its kinetic energy on Sn, 30% on Nb, 19% on O and 16% on Mo, and moves the atoms mostly perpendicular to c.", "The forces are those of its calculated antiferromagnetic order at 0 K."]}, "run_times": {"this_property": ["r²SCAN+U single point, 74 runs (spin-polarised): from 13 s (18 atoms, 128 k-points) to 2.3 min (36 atoms, 64 k-points) on 16 vCPUs, summing to 73 min.", "PBEsol+U single point, 2 runs (18 atoms, spin-polarised): 37 s (75 k-points) and 77 s (192 k-points) on 4 vCPUs (Intel Xeon).", "PBEsol+U relaxation (18 atoms, 75 k-points, spin-polarised, 5 steps): 19 s on 16 vCPUs (Intel Xeon).", "PBEsol+U single point with band energies, 2 runs (18 atoms, 192 k-points, spin-polarised): 22 s (bands at 58 k-points) and 50 s (bands at 68 k-points) on 16 vCPUs (Intel Xeon).", "PBEsol+U DFPT permittivity and Born charges with their ground state (18 atoms, 100 k-points, further k-points of its own for the field's response, spin-polarised): 64 s on 16 vCPUs (Intel Xeon).", "phonopy, phonon spectrum and thermal properties from given force constants (18 atoms): 2 s on 4 vCPUs (AMD EPYC).", "phonopy, phonon density of states from given force constants (18 atoms): 1 s on 4 vCPUs (AMD EPYC).", "phonopy, phonon dispersion from given force constants (18 atoms): 1 s on 4 vCPUs (AMD EPYC).", "Together these used 20 vCPU-hours."]}}